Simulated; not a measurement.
{"formula": "Y2SnSe4", "space_group": "C2/m", "property": "Seebeck coefficient against doping and temperature", "of": {"carriers": "holes"}, "method": {"name": "Boltzmann equation at a constant relaxation time, on r²SCAN's bands with spin–orbit coupling and without rVV10", "program": "The DFT code and BoltzTraP2 26.3.1", "known_error": "In our tests on 18 doped crystals with gaps under 1 eV in r²SCAN, it missed 76 measured coefficients by 24 μV/K in the median, and nine in ten by under 100."}, "notes": ["BoltzTraP2 interpolated the bands from 512 k-points that symmetry leaves distinct, and misses further points near the edges by about 1 meV.", "Each mass is that of one parabolic band with as many holes and the same conductivity or Seebeck coefficient. Those are of the holes alone, and count the undoped crystal's own among them.", "The values without an axis are for grains of all orientations side by side. In so low a symmetry the axes are the conductivity's principal ones, which are found anew at each doping and temperature.", "While one sign of carrier conducts, the coefficient depends on how the relaxation time changes with energy, and not on its length. The second set of values has scattering in proportion to the density of states, which in doped crystals missed measurements by more, nearly always falling short, and sometimes had the wrong sign.", "The highest power factor is sought among the dopings of 10¹⁷ to 10²¹ per cm³ that give the coefficient the carriers' own sign, and leave the Fermi level within 0.5 eV of the gap.", "Doping only moves the Fermi level in the static crystal's bands, which is crude at 10²¹ per cm³. Phonon drag and polarons are left out, and whether the crystal can be so doped or so heated isn't calculated."], "caution": "Some of these results are doubtful; see the notes after them.", "values": {"net_doping_per_cm3": [1e+18, 1e+19, 1e+20, 1e+21], "seebeck_coefficient_microvolt_per_K": {"300 K": [435, 242, 87, 26], "600 K": [529, 333, 155, 53], "900 K": [418, 389, 205, 76]}, "seebeck_coefficient_with_scattering_by_density_of_states_microvolt_per_K": {"300 K": [386, 196, 53, -1], "600 K": [474, 278, 104, 1], "900 K": [465, 328, 144, 10]}, "seebeck_coefficient_by_axis_microvolt_per_K": {"best conducting": {"300 K": [430, 237, 82, 24], "600 K": [521, 325, 147, 50], "900 K": [427, 380, 196, 72]}, "second": {"300 K": [425, 232, 102, 29], "600 K": [555, 358, 174, 60], "900 K": [425, 413, 226, 86]}, "third": {"300 K": [459, 265, 78, 24], "600 K": [516, 321, 145, 47], "900 K": [391, 377, 195, 65]}}, "conductivity_over_relaxation_time_1e18_per_ohm_m_s": {"300 K": [0.048, 0.48, 4.5, 36], "600 K": [0.046, 0.46, 4.4, 35], "900 K": [0.055, 0.43, 4.2, 33]}, "conductivity_over_relaxation_time_by_axis_1e18_per_ohm_m_s": {"best conducting": {"300 K": [0.075, 0.74, 6.6, 44], "600 K": [0.068, 0.67, 6.3, 43], "900 K": [0.076, 0.61, 5.8, 41]}, "second": {"300 K": [0.037, 0.36, 3.9, 43], "600 K": [0.037, 0.38, 4.1, 42], "900 K": [0.051, 0.4, 4.1, 40]}, "third": {"300 K": [0.032, 0.33, 3.1, 21], "600 K": [0.032, 0.32, 2.9, 20], "900 K": [0.037, 0.29, 2.7, 19]}}, "undoped_seebeck_coefficient_microvolt_per_K": {"600 K": -134, "900 K": -108}, "undoped_seebeck_coefficient_with_scattering_by_density_of_states_microvolt_per_K": {"600 K": 387, "900 K": 246}, "undoped_seebeck_coefficient_by_axis_microvolt_per_K": {"best conducting": {"600 K": -67, "900 K": -75}, "second": {"600 K": -230, "900 K": -133}, "third": {"600 K": -140, "900 K": -137}}, "undoped_conductivity_over_relaxation_time_1e18_per_ohm_m_s": {"600 K": 0.00099, "900 K": 0.035}, "undoped_conductivity_over_relaxation_time_by_axis_1e18_per_ohm_m_s": {"best conducting": {"600 K": 0.0013, "900 K": 0.046}, "second": {"600 K": 0.00091, "900 K": 0.033}, "third": {"600 K": 0.00071, "900 K": 0.024}}, "undoped_carriers_of_each_sign_per_cm3": {"600 K": 9800000000000000.0, "900 K": 3.6e+17}, "fermi_level_below_the_valence_band_top_eV": {"300 K": [-0.07, 0.0, 0.11, 0.45], "600 K": [-0.19, -0.07, 0.09, 0.44], "900 K": [-0.33, -0.15, 0.05, 0.42]}, "conductivity_mass_in_electron_masses": {"300 K": [0.59, 0.59, 0.62, 0.78], "600 K": [0.62, 0.62, 0.64, 0.8], "900 K": [0.65, 0.65, 0.67, 0.85]}, "seebeck_mass_in_electron_masses": {"300 K": [0.64, 0.64, 0.66, 0.87], "600 K": [0.66, 0.66, 0.69, 0.9], "900 K": [0.7, 0.7, 0.72, 0.88]}, "highest_power_factor_over_relaxation_time_1e10_W_per_m_K2_s": {"300 K": 3.6, "600 K": 11, "900 K": 21}, "doping_at_that_power_factor_per_cm3": {"300 K": 5e+19, "600 K": 2e+20, "900 K": 4e+20}, "seebeck_coefficient_at_that_power_factor_microvolt_per_K": {"300 K": 129, "600 K": 113, "900 K": 115}, "gap_of_these_bands_eV": 0.92}, "structure": {"cell": {"a": 15.382, "b": 4.127, "c": 7.139, "beta": 115.51}, "sites": [["Y", "4i", 0.2691, 0, 0.2793], ["Sn", "2a", 0, 0, 0], ["Se", "4i", 0.1291, 0, 0.4522], ["Se", "4i", 0.3577, 0, 0.0036]], "relaxed_in": "r²SCAN+rVV10", "starting_structure": "a calculated one from the Alexandria database"}, "ground_state": {"method": "r²SCAN+rVV10", "program": "dft", "energy_above_hull_meV_per_atom": 70, "magnetic_order": "none"}, "notes_on_the_results": {"notes": ["The undoped crystal's own electrons and holes change the coefficient by 10 μV/K or more up to 10¹⁸ per cm³ at 900 K, and the second set's often at heavier doping and lower temperature too. Those values hang on the gap, and on giving electrons and holes the same relaxation time. r²SCAN usually makes a gap too narrow. HSE06 gives these bands a gap of 1.20 eV.", "The bands have a gap of 0.92 eV, against a gap of 0.94 eV without spin–orbit coupling.", "Within 0.3 eV of their top, the valence bands have maxima at the zone-boundary point k = (1, 0, 0) (one valley). Here k is in the reciprocal axes of the conventional cell. Valleys with a barrier of under 15 meV between them count as one.", "The undoped values hang on the gap, and the coefficient above all on the assumption that electrons and holes have the same relaxation time. At 600 and 900 K the two sets disagree even in its sign, so the bands alone don't settle it. At 600 K they hold only for a perfect crystal, since a real one's defects can outnumber so few carriers. At 300 K the gap is too wide for the sums to give them.", "The remaining notes are on the crystal's structure and ground state.", "At its size, the gap in r²SCAN+rVV10 is typically 20 to 40% too narrow, by our tests, and can be under half the real one."]}, "run_times": {"this_property": ["r²SCAN single point, 2 runs (7 atoms): 9 s (48 k-points) and 19 s (192 k-points) on 4 vCPUs (AMD EPYC).", "r²SCAN single point with band energies (7 atoms, 135 k-points, bands at 204 k-points): 13 s on 16 vCPUs (AMD EPYC).", "r²SCAN single point with band energies (7 atoms, 135 k-points, bands at 52 k-points): 17 s on 4 vCPUs (AMD EPYC).", "r²SCAN+SOC single point with band energies, 3 runs (7 atoms, 96 k-points): from 24 s (bands at 60 k-points) to 74 s (bands at 261 k-points) on 16 vCPUs (Intel Xeon), summing to 2.4 min.", "BoltzTraP2, band interpolation and Boltzmann transport (7 atoms, 5 bands, 512 irreducible k-points): 4 s on 4 vCPUs (AMD EPYC).", "BoltzTraP2, band interpolation and search for valleys (7 atoms, 5 bands, 512 irreducible k-points): 3 s on 4 vCPUs (AMD EPYC).", "Together these used 46 vCPU-minutes."]}}